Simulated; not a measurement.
{"material": "amorphous SiO₂/largely crystalline HfO₂ with an oxide layer of 75% Ho and 25% Ge", "family": "dipole layers between amorphous silica and largely crystalline hafnia", "design": {"dopant": "Ho", "codopant": "Ge", "share": 25}, "added_cations_1e14_per_cm2": {"Ge": 1.81, "Ho": 5.44}, "method": "Learned potentials made this structure. NEP89 quenched the two films, and PET-MAD relaxed them, and then, with every mass set to 25 u, melted the middle of the stack at 5000 K, held it at 3200 K for 4.5 ps, cooled it to 1400 K in 9 ps and then to 100 K, and relaxed it. r²SCAN in our DFT code at 500 eV (PAW, Γ point, dipole correction) then relaxed it for up to 12 steps, towards 0.12 eV/Å. Atoms tagged 0 stayed where the potentials put them, and those tagged 2 moved as one body. The undoped stacks' and crystalline oxides' values were calculated beforehand in our DFT code, with the same PAW files. A threshold shift is the vacuum step of a blank, which is the same stack with a layer of HfO₂, less this stack's. The learned potential is poor for open 4f shells, so it melted Y in place of Ho, and only the DFT relaxation tells the two apart. There Ho is trivalent, with its 4f electrons held in the core, so their levels are left out of the gap.", "check_against_measurements": "This method missed its check: for six elements, differences between mean shifts were 0.32 V off, where 0.25 was allowed and predicting no change gives 0.44. That supports a large change's direction, and not its size. The other quantities are unchecked. No measured shift was compared for Ge. No measured shift was compared for Ho.", "limits": "There is no silicon channel, gate metal or fixed charge, and the layer was put at the interface by hand. The potentials have no explicit long-range electrostatics. PET-MAD's energies favour large dipoles more than r²SCAN's do, so it probably exaggerates differences between layers. The slab's free faces can set its gap. The melt's height is fixed by an assumed volume for each oxide, which the added thickness mostly repeats.", "note": "This is one small glass. Its step scatters from glass to glass by 0.6 to 1.2 V, depending on the layer, so only the mean of many is a prediction. A state's shares are as our DFT code divides it among the atoms, and another division would give other shares.", "caution": "Some of these results are doubtful; see the notes after them.", "zero_of_the_shifts": "The blank only adds HfO₂ to HfO₂, which should shift nothing, yet its vacuum step lies 0.26 ± 0.05 V from that of the stack with no layer, for an unknown cause. So the zero of these shifts is unsure by about that much, and those from the blank were mostly more negative than the measured ones.", "threshold_shift_of_all_cells_V": {"mean": -0.332, "standard_error": 0.077, "cells": 127, "mean_from_the_stack_with_no_layer": -0.067}, "r2SCAN": {"vacuum_step_hafnia_less_silica_eV": -1.858, "slab_gap_eV": 3.935, "highest_filled_state_shares": {"O": 0.95, "Si": 0.03, "Hf": 0.0, "Ho": 0.02, "Ge": 0.0}, "lowest_empty_state_shares": {"O": 0.4, "Si": 0.0, "Hf": 0.59, "Ho": 0.0, "Ge": 0.0}, "threshold_shift_V": 0.851, "largest_force_left_eV_per_angstrom": 0.152, "dopants": {"Ge": {"effective_coordination_number": 3.98, "oxygen_bond_angstrom": 1.771, "share_of_its_oxygens_on_Si": 0.12, "share_of_its_oxygens_on_Hf": 0.62}, "Ho": {"effective_coordination_number": 4.97, "oxygen_bond_angstrom": 2.252, "share_of_its_oxygens_on_Si": 0.5, "share_of_its_oxygens_on_Hf": 0.46}}, "Si_O_Si_bridges": 43, "oxygens_on_one_Si": 10, "O_O_bonds": 0}, "structure_from_the_learned_potentials": {"cell_angstrom": [10.5, 10.5, 29.0], "elements": "O Si O Si O O O O O O Si O Si O O O O Si O Si O O O Si O O Si O O O O Si Si Si O O Si O Si O O O O O O O Si Si Si O Si O Si Si O Si O O O O Si O Si Si O O O O O O Si O O Hf O O Hf Hf Hf Hf O Hf O O Hf O Hf Hf Hf Hf O Hf O O O Hf O O Hf Hf O O O O O O O O O O O Hf Hf O O O O O Hf O Hf Hf O Hf Hf O O O Hf O O O O O O O Hf O O O O O O O Ho O O O O Ho Ho O Ho O Ge O Ge O O Ho O O O Ho O", "tags": "011100111010010010100100011001100000111000110001110100000111101111111011211212222112122221111221122112222122121211212221211211122221121111121211111111111111111111111", "positions_angstrom": [[3.092, 1.121, 7.501], [0.464, 8.11, 11.419], [5.18, 6.1, 9.873], [5.787, 9.17, 10.636], [2.183, 6.984, 5.71], [3.866, 6.94, 7.75], [1.798, 2.485, 9.172], [10.289, 6.91, 10.543], [2.997, 10.008, 12.221], [9.058, 6.115, 8.419], [2.833, 9.523, 10.714], [5.565, 9.463, 7.343], [1.804, 0.98, 8.466], [0.544, 8.002, 13.015], [3.583, 2.873, 5.687], [0.832, 9.074, 6.348], [9.251, 1.319, 10.102], [8.568, 6.41, 6.909], [2.023, 10.411, 9.618], [7.041, 9.083, 7.904], [3.903, 4.361, 7.984], [0.912, 0.188, 14.362], [1.005, 6.893, 8.021], [4.42, 4.039, 6.47], [9.868, 6.897, 6.019], [6.037, 7.87, 11.673], [6.087, 1.706, 11.348], [9.535, 0.22, 5.34], [8.294, 2.97, 7.97], [0.5, 1.35, 12.124], [4.305, 9.204, 10.063], [8.001, 0.454, 5.873], [0.483, 0.132, 6.075], [3.167, 1.306, 5.896], [6.786, 10.088, 5.135], [8.024, 4.979, 6.286], [1.681, 3.937, 9.91], [6.894, 5.35, 11.806], [7.863, 4.074, 12.028], [7.524, 7.674, 7.15], [7.779, 2.079, 5.694], [0.487, 0.898, 7.522], [6.931, 8.967, 9.501], [8.927, 4.452, 13.188], [7.997, 10.326, 7.402], [5.934, 3.531, 6.676], [3.774, 6.914, 6.106], [8.257, 2.512, 9.554], [9.754, 0.544, 11.471], [1.956, 8.161, 10.761], [7.532, 3.424, 6.618], [4.406, 5.701, 12.458], [3.947, 5.738, 8.857], [5.308, 9.598, 5.746], [4.627, 8.132, 5.394], [0.841, 7.464, 6.498], [4.285, 0.281, 5.328], [6.733, 1.998, 9.88], [6.19, 0.017, 11.485], [10.049, 9.471, 11.076], [0.858, 1.716, 13.682], [4.343, 5.45, 5.642], [0.001, 6.162, 9.114], [5.547, 6.204, 11.478], [8.51, 3.762, 10.578], [0.356, 4.604, 9.267], [1.685, 3.757, 11.484], [2.716, 5.27, 9.8], [8.65, 0.425, 12.669], [1.712, 0.873, 5.263], [9.319, 3.936, 14.713], [7.051, 2.624, 12.456], [3.692, 3.077, 21.858], [6.268, 8.274, 18.608], [4.75, 9.59, 17.907], [8.892, 8.324, 23.813], [1.069, 8.275, 18.424], [10.189, 3.072, 23.441], [2.278, 8.325, 22.34], [4.941, 3.073, 23.442], [6.412, 10.073, 22.05], [5.192, 9.919, 15.842], [5.878, 5.456, 16.059], [8.941, 6.572, 21.855], [8.981, 9.971, 19.669], [8.892, 1.326, 23.812], [10.189, 6.572, 23.44], [10.19, 10.072, 23.442], [7.526, 1.323, 22.337], [8.993, 2.982, 19.745], [10.144, 1.137, 19.691], [3.701, 3.012, 19.667], [4.871, 1.218, 19.622], [8.941, 10.072, 21.855], [3.643, 8.326, 23.816], [3.657, 6.662, 19.709], [2.011, 10.131, 18.367], [3.642, 4.83, 23.817], [2.276, 4.826, 22.341], [6.594, 4.87, 17.798], [7.573, 7.172, 14.475], [0.833, 4.823, 23.863], [3.642, 1.326, 23.815], [8.892, 4.824, 23.814], [1.164, 6.575, 22.052], [10.286, 8.31, 20.075], [8.943, 3.073, 21.854], [6.086, 8.322, 23.861], [7.698, 1.398, 20.203], [6.414, 3.072, 22.052], [0.16, 1.084, 16.802], [4.94, 10.072, 23.442], [1.166, 1.548, 18.437], [7.808, 6.608, 18.032], [6.085, 1.323, 23.864], [4.89, 8.381, 20.072], [1.163, 3.073, 22.054], [1.164, 10.075, 22.053], [7.527, 4.823, 22.337], [5.32, 3.504, 18.575], [2.276, 1.324, 22.341], [9.039, 6.684, 19.716], [4.617, 7.956, 14.823], [7.526, 8.324, 22.338], [3.676, 10.031, 19.633], [2.851, 4.828, 20.182], [2.432, 6.689, 18.08], [3.692, 10.074, 21.857], [4.94, 6.572, 23.441], [6.413, 6.572, 22.05], [3.692, 6.576, 21.857], [8.118, 4.854, 20.14], [7.707, 8.199, 20.167], [0.834, 8.323, 23.865], [7.286, 10.103, 18.532], [2.439, 1.394, 20.191], [6.45, 1.501, 18.403], [9.689, 9.188, 17.878], [7.765, 3.088, 18.153], [0.834, 1.322, 23.865], [0.104, 3.494, 18.709], [6.085, 4.822, 23.863], [2.407, 8.301, 20.149], [0.86, 8.548, 16.141], [9.024, 7.618, 16.286], [10.002, 2.424, 14.37], [2.536, 3.011, 18.015], [6.22, 1.161, 16.453], [6.44, 10.173, 14.24], [2.47, 8.953, 13.994], [7.791, 1.381, 14.665], [2.126, 2.608, 13.986], [1.147, 4.861, 17.396], [8.956, 9.713, 15.247], [6.005, 7.026, 15.303], [3.449, 10.328, 15.306], [0.077, 10.138, 15.847], [4.633, 2.264, 11.567], [10.356, 6.5, 18.147], [7.746, 8.981, 13.118], [5.384, 6.252, 18.744], [7.958, 3.452, 15.424], [6.541, 8.246, 16.555], [3.399, 3.674, 12.598], [10.244, 4.927, 15.621]]}, "structure_after_r2SCAN": {"cell_angstrom": [10.5, 10.5, 29.0], "elements": "O Si O Si O O O O O O Si O Si O O O O Si O Si O O O Si O O Si O O O O Si Si Si O O Si O Si O O O O O O O Si Si Si O Si O Si Si O Si O O O O Si O Si Si O O O O O O Si O O Hf O O Hf Hf Hf Hf O Hf O O Hf O Hf Hf Hf Hf O Hf O O O Hf O O Hf Hf O O O O O O O O O O O Hf Hf O O O O O Hf O Hf Hf O Hf Hf O O O Hf O O O O O O O Hf O O O O O O O Ho O O O O Ho Ho O Ho O Ge O Ge O O Ho O O O Ho O", "tags": "011100111010010010100100011001100000111000110001110100000111101111111011211212222112122221111221122112222122121211212221211211122221121111121211111111111111111111111", "positions_angstrom": [[3.092, 1.121, 7.501], [0.41, 8.039, 11.344], [5.197, 6.079, 9.832], [5.753, 9.135, 10.617], [2.183, 6.984, 5.71], [3.866, 6.94, 7.75], [1.83, 2.438, 9.236], [10.309, 6.803, 10.505], [2.981, 10.063, 12.126], [9.058, 6.115, 8.419], [2.824, 9.483, 10.661], [5.565, 9.463, 7.343], [1.804, 0.98, 8.466], [0.261, 7.912, 12.932], [3.583, 2.873, 5.687], [0.832, 9.074, 6.348], [9.177, 1.202, 9.968], [8.568, 6.41, 6.909], [1.998, 10.308, 9.533], [7.041, 9.083, 7.904], [3.903, 4.361, 7.984], [0.836, -0.01, 14.15], [1.005, 6.893, 8.021], [4.42, 4.039, 6.47], [9.868, 6.897, 6.019], [6.055, 7.817, 11.618], [5.947, 1.709, 11.206], [9.535, 0.22, 5.34], [8.294, 2.97, 7.97], [0.418, 1.314, 11.999], [4.272, 9.056, 10.025], [8.001, 0.454, 5.873], [0.483, 0.132, 6.075], [3.167, 1.306, 5.896], [6.786, 10.088, 5.135], [8.024, 4.979, 6.286], [1.694, 3.923, 9.904], [6.92, 5.29, 11.657], [7.82, 3.988, 11.908], [7.524, 7.674, 7.15], [7.779, 2.079, 5.694], [0.487, 0.898, 7.522], [6.931, 8.973, 9.503], [8.902, 4.296, 13.055], [7.997, 10.326, 7.402], [5.934, 3.531, 6.676], [3.774, 6.914, 6.106], [8.217, 2.436, 9.492], [9.714, 0.458, 11.323], [1.971, 8.104, 10.881], [7.532, 3.424, 6.618], [4.476, 5.607, 12.437], [3.947, 5.738, 8.857], [5.308, 9.598, 5.746], [4.627, 8.132, 5.394], [0.841, 7.464, 6.498], [4.285, 0.281, 5.328], [6.656, 2.03, 9.782], [6.004, 0.068, 11.353], [10.063, 9.403, 10.909], [0.759, 1.554, 13.587], [4.343, 5.45, 5.642], [0.014, 6.101, 9.062], [5.569, 6.165, 11.42], [8.553, 3.645, 10.524], [0.395, 4.548, 9.172], [1.631, 3.788, 11.488], [2.728, 5.259, 9.816], [8.605, 0.28, 12.492], [1.712, 0.873, 5.263], [9.249, 3.776, 14.56], [6.967, 2.556, 12.35], [3.722, 2.647, 21.343], [6.3, 7.89, 18.111], [4.891, 9.433, 17.508], [8.923, 7.893, 23.297], [1.134, 7.809, 17.97], [10.22, 2.642, 22.925], [2.308, 7.895, 21.824], [4.972, 2.643, 22.927], [6.443, 9.643, 21.535], [5.235, 9.62, 15.422], [5.609, 5.117, 15.514], [8.972, 6.142, 21.34], [9.054, 9.527, 19.161], [8.922, 0.895, 23.297], [10.22, 6.142, 22.925], [10.221, 9.642, 22.926], [7.557, 0.892, 21.822], [9.013, 2.542, 19.236], [10.197, 0.705, 19.284], [3.751, 2.608, 19.14], [4.908, 0.857, 19.26], [8.972, 9.641, 21.34], [3.674, 7.895, 23.301], [3.756, 6.229, 19.181], [2.036, 9.704, 17.906], [3.673, 4.399, 23.301], [2.307, 4.396, 21.826], [6.624, 4.383, 17.085], [7.52, 6.792, 14.114], [0.864, 4.393, 23.348], [3.673, 0.896, 23.3], [8.923, 4.394, 23.298], [1.195, 6.144, 21.536], [10.331, 7.899, 19.631], [8.973, 2.643, 21.339], [6.116, 7.892, 23.345], [7.727, 0.944, 19.716], [6.445, 2.642, 21.536], [-0.073, 0.559, 16.542], [4.971, 9.642, 22.926], [1.174, 1.121, 17.982], [7.896, 6.068, 17.426], [6.116, 0.892, 23.348], [4.909, 7.986, 19.536], [1.194, 2.643, 21.538], [1.194, 9.645, 21.537], [7.558, 4.392, 21.822], [5.328, 3.104, 18.003], [2.307, 0.894, 21.826], [9.06, 6.248, 19.193], [4.525, 7.742, 14.364], [7.557, 7.893, 21.822], [3.692, 9.656, 19.158], [2.87, 4.412, 19.639], [2.547, 6.28, 17.549], [3.722, 9.644, 21.342], [4.971, 6.142, 22.926], [6.443, 6.142, 21.535], [3.723, 6.146, 21.341], [8.202, 4.422, 19.663], [7.734, 7.776, 19.641], [0.865, 7.893, 23.349], [7.409, 9.692, 17.968], [2.461, 0.99, 19.685], [6.444, 1.026, 17.974], [9.687, 8.534, 17.406], [7.761, 2.59, 17.706], [0.865, 0.892, 23.349], [0.137, 3.034, 18.194], [6.116, 4.392, 23.347], [2.461, 7.855, 19.647], [0.998, 8.185, 15.739], [9.148, 6.984, 15.792], [9.856, 2.232, 14.294], [2.567, 2.559, 17.509], [6.212, 0.919, 15.977], [6.574, 9.86, 13.92], [2.466, 8.784, 13.766], [7.608, 1.254, 14.268], [1.979, 2.505, 13.955], [1.291, 4.433, 17.02], [8.986, 9.084, 14.887], [5.868, 6.689, 14.795], [3.477, 10.125, 14.994], [0.004, 9.667, 15.523], [4.531, 2.342, 11.475], [10.512, 5.982, 17.828], [8.05, 8.665, 12.96], [5.48, 5.857, 18.223], [7.84, 3.476, 15.31], [6.359, 7.837, 16.105], [3.315, 3.641, 12.609], [10.215, 4.807, 15.36]]}, "notes_on_the_results": {"known_limit": "Where our DFT code holds a lanthanide's 4f shell in the core, it uses pslibrary's PAW files with an added f projector. That projector was set by agreement with VASP, so a repeat in VASP isn't wholly independent. "}, "run_times": ["melt and quench of 2 cells with the learned potential PET-MAD, 64 runs (165 atoms): 2,125 to 6,753 s each on 4 vCPUs (AMD EPYC, Intel Xeon).", "r²SCAN relaxation in our DFT code, 128 runs (165 atoms): 125 to 867 s each on 16 vCPUs (AMD EPYC, Intel Xeon).", "HSE06 single point in our DFT code, 4 runs (165 atoms): 452 to 1,089 s each on 16 vCPUs (AMD EPYC, Intel Xeon)."]}